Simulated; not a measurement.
{"formula": "Cs4K2CuSi2O8", "space_group": "P4_2/mnm", "property": "orbital make-up of the electronic states", "method": {"name": "r²SCAN+U (U = 3 eV on Cu), with Löwdin's projections of the states", "program": "our DFT code", "known_error": "In our tests on eleven compounds of Cr to Ni, VASP's U, which acts on other orbitals than our DFT code's, gave the d states 1 to 9 points more of the valence edge, in one made the lowest empty state another band's, and moved the d states' centre up by up to 0.4 eV and the anion's p down by up to 0.6 in the five where those were compared, while another choice of orbitals often changes a share by 10 to 60% of itself."}, "notes": ["Our DFT code projects the states on free atoms' orbitals, made orthogonal by Löwdin's method, and our own script averages over energy, so counts and shares are approximate.", "A shell's centre is the mean energy of the middle 80% of its filled states, over all its element's atoms, and its marks are the means around their 10% and 90% points. Its count includes its share of the bonds, so a formally empty shell has one too.", "What a shell has below the lowest energy that is counted, as in the 2s bands of N, O and F, is left out, so its count can be short.", "Energies are from the valence-band top, and states are counted down to −12 eV, or −17 for Cs 5p and K 3p. A shell may have gaps between its marks, so its centre is a mean and needn't be a level. Weight in a distant band can pull a mark far out, and the centre too.", "The U lowers the filled states of the shell that it acts on and raises the empty ones, so these figures depend on its size.", "The shares of the highest filled and the lowest empty state are means over any states that are degenerate with them. Those within 0.3 eV can differ, since a flatter band nearby can outweigh that state.", "The rest of the states lies in shells that aren't named, such as most elements' outer s, or in no orbital, as between the atoms. Most metals' empty p shells aren't projected on, so their neighbours' counts and shares take in part of that weight.", "The empty d shell of Cs isn't projected on, so the other atoms' shares take in part of that weight.", "These states are calculated without spin–orbit coupling, which would split Cs 5p.", "The remaining notes are on the crystal's structure and ground state.", "In our tests on ten oxides and oxychlorides of divalent Cu, the gap in r²SCAN with a U missed measured ones by 0.4 eV on average, and was from 1.0 too narrow to 0.4 too wide.", "r²SCAN+U can choose the wrong magnetic order, or give one to a crystal that really has none."], "caution": "The crystal's structure or ground state is in some doubt; see the notes after the results.", "values": {"filled_shells": {"Cs 5p": {"electrons_per_atom": 5.9, "centre_eV": -8.01, "lower_mark_eV": -8.8, "upper_mark_eV": -7.3}, "K 3p": {"electrons_per_atom": 6.0, "centre_eV": -12.64, "lower_mark_eV": -12.9, "upper_mark_eV": -12.2}, "Cu 3d": {"electrons_per_atom": 9.3, "centre_eV": -3.7, "lower_mark_eV": -5.6, "upper_mark_eV": -2.0}, "Si 3p": {"electrons_per_atom": 0.9, "centre_eV": -3.65, "lower_mark_eV": -5.7, "upper_mark_eV": -2.0}, "O 2p": {"electrons_per_atom": 5.2, "centre_eV": -2.29, "lower_mark_eV": -4.9, "upper_mark_eV": -0.7}}, "shares_within_0.3_eV_of_the_valence_band_top_percent": {"O 2p": 77, "Cu 3d": 18, "the rest": 4}, "shares_within_0.3_eV_of_the_conduction_band_bottom_percent": {"Cu 3d": 55, "O 2p": 37, "Si 3p": 1, "the rest": 6}, "shares_of_the_highest_filled_state_percent": {"O 2p": 79, "Cu 3d": 18, "the rest": 3}, "shares_of_the_lowest_empty_state_percent": {"Cu 3d": 56, "O 2p": 36, "Si 3p": 1, "the rest": 7}, "other_spins_edge_below_the_valence_band_top_eV": 0.4, "other_spins_edge_above_the_conduction_band_bottom_eV": 1.28, "top_and_bottom_have_opposite_spins": true}, "structure": {"cell": {"a": 10.468, "c": 6.106}, "sites": [["Cs", "8i", 0.1383, 0.6141, 0], ["K", "4f", 0.3973, 0.3973, 0], ["Cu", "2a", 0, 0, 0], ["Si", "4f", 0.1757, 0.1757, 0], ["O", "8i", 0.1478, 0.3286, 0], ["O", "8j", 0.1018, 0.1018, 0.2073]], "relaxed_in": "r²SCAN+U (U = 3 eV on Cu)", "starting_structure": "a measured one from the Crystallography Open Database"}, "ground_state": {"method": "r²SCAN+U", "program": "our DFT code", "energy_above_hull_meV_per_atom": 0, "magnetic_order": "ferromagnetic", "kind_of_order_is_decided_in_this_method": false}, "notes_on_the_results": {"notes": ["The highest energy at which Cs 5p holds most of the states is −7.23 eV, and the next band begins 1.00 eV above that. The highest energy at which K 3p holds most of the states is −12.18 eV, and the next band begins 2.85 eV above that.", "The remaining notes are on the crystal's structure and ground state.", "The magnetic order is undecided, since the lowest states are too close to rank with confidence.", "The gap depends on the order: in r²SCAN+U and on the same k-points, another state, with opposed spins and no net moment, has a gap that is 0.06 eV wider.", "The electrons with a U may settle in several states, and this is the lowest that a search found in this cell."]}, "run_times": {"this_property": ["Our DFT code, r²SCAN+U single point with density of states (34 atoms, 36 k-points, 324-point k-mesh for the density of states, spin-polarised): 2.0 min on 16 vCPUs (AMD EPYC)."]}}